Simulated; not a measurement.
{"formula": "Cs2Tl3Cl5", "space_group": "C2/m", "property": "spin–orbit splittings at the band edges", "method": {"name": "r²SCAN with spin–orbit coupling", "program": "dft", "known_error": "In our tests on 11 semiconductors with no atom heavier than tellurium, r²SCAN's split-off energies were typically 5% under the measured ones (in Carrier and Wei, arXiv:cond-mat/0403409), while its gaps are usually too narrow, and its spin splittings have had only one test against measurement (Sakano et al., arXiv:1205.3005)."}, "notes": ["The bands, and so the gap, were made self-consistent with spin–orbit coupling, with no atom moved.", "The crystal has an inversion, which with time reversal keeps every level twofold, so no band's spins are split.", "Coordinates of k are in the reciprocal axes of the conventional cell.", "The remaining notes are on the crystal's structure and ground state.", "Without spin–orbit coupling, the gap in r²SCAN+rVV10 of a halide of Tl or Pb is typically about 10% too narrow.", "With spin–orbit coupling a gap in r²SCAN+rVV10 is usually too narrow, so it needn't be nearer the real one than the gap without."], "values": {"r²SCAN_gap_without_the_coupling_eV": 3.19, "r²SCAN_gap_with_the_coupling_eV": 3.03, "valence_top_at": "zone-boundary point k = (0.5, 0.5, 0)", "conduction_bottom_at": "zone-boundary point k = (0.5, 0.5, 0)", "valence_spin_splitting_meV": 0, "valence_spin_splitting_coefficient_α_eV_Å": 0, "conduction_spin_splitting_meV": 0, "conduction_spin_splitting_coefficient_α_eV_Å": 0}, "structure": {"cell": {"a": 16.777, "b": 4.461, "c": 11.857, "beta": 126.5}, "sites": [["Cs", "4i", 0.1674, 0, 0.7657], ["Tl", "2a", 0, 0, 0], ["Tl", "4i", 0.3875, 0, 0.6307], ["Cl", "2d", 0, 0.5, 0.5], ["Cl", "4i", 0.2067, 0, 0.3051], ["Cl", "4i", 0.4036, 0, 0.0802]], "relaxed_in": "r²SCAN+rVV10", "starting_structure": "a calculated one from the Alexandria database"}, "ground_state": {"method": "r²SCAN+rVV10", "program": "dft", "energy_above_hull_meV_per_atom": 52, "magnetic_order": "none"}, "notes_on_the_results": {"notes": ["Without the coupling, neither edge is a threefold level that lies clear of the other bands, so no split-off energy is given."]}, "run_times": {"this_property": ["r²SCAN single point, 2 runs (10 atoms): 13 s (30 k-points) and 18 s (120 k-points) on 4 vCPUs (Intel Xeon).", "r²SCAN single point with band energies (10 atoms, 30 k-points, bands at 66 k-points): 14 s on 16 vCPUs (Intel Xeon).", "r²SCAN single point with band energies (10 atoms, 30 k-points, bands at 38 k-points): 19 s on 4 vCPUs (Intel Xeon).", "r²SCAN+SOC single point with band energies (10 atoms, 30 k-points, with a search for the band edges over many further k-points): 20 s on 16 vCPUs (Intel Xeon).", "Together these used 12 vCPU-minutes."]}}